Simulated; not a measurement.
{"material": "amorphous Hf₀.₆Ta₀.₄O₂.₂ on 4H-SiC", "family": "amorphous insulators on GaN and silicon carbide", "design": {"channel": "4H-SiC", "host": "Hf", "guest": "Ta", "share": 0.4, "nitrogen": 0}, "what": "one periodic stack of amorphous Hf₀.₆Ta₀.₄O₂.₂ and 4H-SiC(0001), with two interfaces", "formula": "Hf18Ta12C120H24O78Si120", "method": "Quenched from the melt with the learned potential PET-MAD, and partly relaxed in r²SCAN with the channel's inner planes held. The barriers use this stack's line-up, HSE06 edges for the channel, and dielectric-dependent PBE0 edges for the vibrating glass. The channel is two mirrored halves, whose backs are capped with hydrogen and face each other across a gap.", "check_against_measurements": {"summary": "Barriers for holes were compared with 18 photoemission values from three groups, mostly of simple oxides on GaN. A change of insulator within one group's values was 0.63 eV off, against 1.03 eV for predicting no change, but among the metal oxides alone it was hardly better than predicting no change. Barriers for electrons failed the same check (1.6 eV off, no better than no change), and oxynitrides, the interface's own dipole and the other properties are unchecked.", "properties": {"barrier for holes": {"bar": "missed, with an error in a change of 0.63 eV, where 0.5 was allowed and predicting no change gives 1.03", "least_change_taken_as_resolved": "0.65 eV"}}, "failed": {"barrier for electrons": "an error in a change of 1.63 eV, against a bar of 0.50 and 1.60 for predicting no change"}}, "known_limit": "Against 12 measured cases on GaN and SiC, ten of this method's conduction edges were within about 0.8 eV, as often high as low. MgO's was about 3 eV too low, and that of an oxide of Al and Ti 1.5 eV too high. So a change in the barrier for electrons between insulators was no better than predicting none.", "caveats": ["By our own rule, a cell is partly crystallised if its cations' strongest Bragg peak is over half a perfect crystal's. Glassy ones have 0.15 to 0.4 of it, and some lie between.", "The hybrid's gaps of these glasses can miss those of real films by about 2 eV either way. Silica's is 9.9 eV against a measured 8.9 (Afanas'ev and Stesmans, 2000), and MgO's barriers on GaN are 2.3 eV for holes and 0.1 for electrons, against a measured 1.2 and 2.8 (Supardan and colleagues, 2019)."], "against_photoemission": "This very pair wasn't compared. In the check's HfO₂ on 4H-SiC, the insulator's conduction edge over the channel's valence edge is 0.23 eV above one group's measured value, and the barrier for holes is 0.57 eV above one group's measured value. This design may miss by another amount.", "quench_ps": 13.8, "partly_crystallised": false, "strongest_bragg_peak_of_the_cations": 0.311, "barriers_ev": {"electrons": 0.324, "holes": 2.449}, "r2scan_gap_at_one_k_point_ev": 2.545, "largest_force_left_ev_angstrom": 0.037, "structure_from_learned_potential": {"lattice_angstrom": [[9.228, 5.328, 0.0], [-9.228, 5.328, 0.0], [0.0, 0.0, 44.426]], "sites_fractional": [["Si", 0.9934, 0.5037, 0.6194], ["Si", 0.1647, 0.8345, 0.6173], ["Si", 0.0006, 0.9997, 0.6174], ["Si", 0.1712, 0.3349, 0.6191], ["Si", 0.3292, 0.6682, 0.6183], ["Si", 0.3299, 0.164, 0.6169], ["Si", 0.4994, 0.5045, 0.6165], ["Si", 0.6675, 0.8375, 0.6168], ["Si", 0.4996, 0.0013, 0.6162], ["Si", 0.6644, 0.3328, 0.617], ["Si", 0.8274, 0.6671, 0.6178], ["Si", 0.8297, 0.1659, 0.6159], ["C", 0.163, 0.6667, 0.6037], ["C", 0.3319, 0.9996, 0.6023], ["C", 0.1655, 0.1669, 0.6031], ["C", 0.3322, 0.503, 0.6033], ["C", 0.4988, 0.8332, 0.6035], ["C", 0.4968, 0.3344, 0.6036], ["C", 0.6654, 0.6703, 0.6027], ["C", 0.8342, 0.0007, 0.6028], ["C", 0.6654, 0.1679, 0.6017], ["C", 0.8289, 0.5013, 0.6032], ["C", 0.9965, 0.8316, 0.6031], ["C", 0.0007, 0.3365, 0.6055], ["Si", 0.1658, 0.6664, 0.5609], ["Si", 0.3329, 0.9998, 0.5602], ["Si", 0.1664, 0.1668, 0.5605], ["Si", 0.3329, 0.5005, 0.5606], ["Si", 0.4996, 0.8329, 0.5605], ["Si", 0.4993, 0.3334, 0.5606], ["Si", 0.6667, 0.6675, 0.5602], ["Si", 0.8335, 0.9998, 0.5602], ["Si", 0.6664, 0.1671, 0.5599], ["Si", 0.8328, 0.5004, 0.5606], ["Si", 0.9992, 0.8327, 0.5605], ["Si", 0.0006, 0.3345, 0.5614], ["C", 0.1667, 0.5, 0.5461], ["C", 0.3333, 0.8333, 0.5461], ["C", 0.1667, 1.0, 0.5461], ["C", 0.3333, 0.3333, 0.5461], ["C", 0.5, 0.6667, 0.5461], ["C", 0.5, 0.1667, 0.5461], ["C", 0.6667, 0.5, 0.5461], ["C", 0.8333, 0.8333, 0.5461], ["C", 0.6667, 1.0, 0.5461], ["C", 0.8333, 0.3333, 0.5461], ["C", 0.0, 0.6667, 0.5461], ["C", 0.0, 0.1667, 0.5461], ["Si", 0.1667, 0.5, 0.5035], ["Si", 0.3333, 0.8333, 0.5035], ["Si", 0.1667, 1.0, 0.5035], ["Si", 0.3333, 0.3333, 0.5035], ["Si", 0.5, 0.6667, 0.5035], ["Si", 0.5, 0.1667, 0.5035], ["Si", 0.6667, 0.5, 0.5035], ["Si", 0.8333, 0.8333, 0.5035], ["Si", 0.6667, 1.0, 0.5035], ["Si", 0.8333, 0.3333, 0.5035], ["Si", 0.0, 0.6667, 0.5035], ["Si", 0.0, 0.1667, 0.5035], ["C", 0.1667, 0.6667, 0.4893], ["C", 0.3333, 0.0, 0.4893], ["C", 0.1667, 0.1667, 0.4893], ["C", 0.3333, 0.5, 0.4893], ["C", 0.5, 0.8333, 0.4893], ["C", 0.5, 0.3333, 0.4893], ["C", 0.6667, 0.6667, 0.4893], ["C", 0.8333, 0.0, 0.4893], ["C", 0.6667, 0.1667, 0.4893], ["C", 0.8333, 0.5, 0.4893], ["C", 0.0, 0.8333, 0.4893], ["C", 0.0, 0.3333, 0.4893], ["Si", 0.1667, 0.6667, 0.4468], ["Si", 0.3333, 0.0, 0.4468], ["Si", 0.1667, 0.1667, 0.4468], ["Si", 0.3333, 0.5, 0.4468], ["Si", 0.5, 0.8333, 0.4468], ["Si", 0.5, 0.3333, 0.4468], ["Si", 0.6667, 0.6667, 0.4468], ["Si", 0.8333, 0.0, 0.4468], ["Si", 0.6667, 0.1667, 0.4468], ["Si", 0.8333, 0.5, 0.4468], ["Si", 0.0, 0.8333, 0.4468], ["Si", 0.0, 0.3333, 0.4468], ["C", 1.0, 0.5, 0.4328], ["C", 0.1667, 0.8333, 0.4328], ["C", 0.0, 0.0, 0.4328], ["C", 0.1667, 0.3333, 0.4328], ["C", 0.3333, 0.6667, 0.4328], ["C", 0.3333, 0.1667, 0.4328], ["C", 0.5, 0.5, 0.4328], ["C", 0.6667, 0.8333, 0.4328], ["C", 0.5, 1.0, 0.4328], ["C", 0.6667, 0.3333, 0.4328], ["C", 0.8333, 0.6667, 0.4328], ["C", 0.8333, 0.1667, 0.4328], ["Si", 1.0, 0.5, 0.3902], ["Si", 0.1667, 0.8333, 0.3902], ["Si", 0.0, 0.0, 0.3902], ["Si", 0.1667, 0.3333, 0.3902], ["Si", 0.3333, 0.6667, 0.3902], ["Si", 0.3333, 0.1667, 0.3902], ["Si", 0.5, 0.5, 0.3902], ["Si", 0.6667, 0.8333, 0.3902], ["Si", 0.5, 1.0, 0.3902], ["Si", 0.6667, 0.3333, 0.3902], ["Si", 0.8333, 0.6667, 0.3902], ["Si", 0.8333, 0.1667, 0.3902], ["C", 0.1667, 0.6667, 0.376], ["C", 0.3333, 0.0, 0.376], ["C", 0.1667, 0.1667, 0.376], ["C", 0.3333, 0.5, 0.376], ["C", 0.5, 0.8333, 0.376], ["C", 0.5, 0.3333, 0.376], ["C", 0.6667, 0.6667, 0.376], ["C", 0.8333, 0.0, 0.376], ["C", 0.6667, 0.1667, 0.376], ["C", 0.8333, 0.5, 0.376], ["C", 0.0, 0.8333, 0.376], ["C", 0.0, 0.3333, 0.376], ["H", 0.1667, 0.6667, 0.3519], ["H", 0.3333, 0.0, 0.3519], ["H", 0.1667, 0.1667, 0.3519], ["H", 0.3333, 0.5, 0.3519], ["H", 0.5, 0.8333, 0.3519], ["H", 0.5, 0.3333, 0.3519], ["H", 0.6667, 0.6667, 0.3519], ["H", 0.8333, 0.0, 0.3519], ["H", 0.6667, 0.1667, 0.3519], ["H", 0.8333, 0.5, 0.3519], ["H", 0.0, 0.8333, 0.3519], ["H", 0.0, 0.3333, 0.3519], ["Si", 0.9997, 0.503, 0.0005], ["Si", 0.1664, 0.8373, 0.0005], ["Si", 0.9987, 0.9994, 0.999], ["Si", 0.1635, 0.3323, 0.0014], ["Si", 0.3352, 0.6705, 0.0003], ["Si", 0.3365, 0.1689, 0.9997], ["Si", 0.4977, 0.4995, 0.9992], ["Si", 0.6646, 0.8368, 0.9991], ["Si", 0.4987, 0.0001, 0.9998], ["Si", 0.6652, 0.337, 0.9995], ["Si", 0.8337, 0.6697, 0.0005], ["Si", 0.8339, 0.1757, 0.9969], ["C", 0.1679, 0.6703, 0.0137], ["C", 0.3341, 0.002, 0.0143], ["C", 0.1669, 0.1656, 0.0134], ["C", 0.3329, 0.5018, 0.0141], ["C", 0.5, 0.8358, 0.0145], ["C", 0.4994, 0.3357, 0.0142], ["C", 0.6645, 0.6686, 0.013], ["C", 0.8331, 0.0052, 0.0119], ["C", 0.6655, 0.1687, 0.0127], ["C", 0.832, 0.5018, 0.0143], ["C", 0.9998, 0.8352, 0.0148], ["C", 0.9982, 0.335, 0.0144], ["Si", 0.1669, 0.6673, 0.0565], ["Si", 0.3336, 0.0005, 0.0567], ["Si", 0.1667, 0.166, 0.0563], ["Si", 0.3335, 0.5005, 0.0566], ["Si", 0.5001, 0.8338, 0.0568], ["Si", 0.4999, 0.3338, 0.0566], ["Si", 0.6661, 0.667, 0.0562], ["Si", 0.8333, 0.0014, 0.0556], ["Si", 0.6667, 0.167, 0.0559], ["Si", 0.8329, 0.5001, 0.0566], ["Si", 0.0001, 0.8337, 0.0568], ["Si", 0.999, 0.3331, 0.0566], ["C", 0.1667, 0.5, 0.0707], ["C", 0.3333, 0.8333, 0.0707], ["C", 0.1667, 1.0, 0.0707], ["C", 0.3333, 0.3333, 0.0707], ["C", 0.5, 0.6667, 0.0707], ["C", 0.5, 0.1667, 0.0707], ["C", 0.6667, 0.5, 0.0707], ["C", 0.8333, 0.8333, 0.0707], ["C", 0.6667, 1.0, 0.0707], ["C", 0.8333, 0.3333, 0.0707], ["C", 0.0, 0.6667, 0.0707], ["C", 0.0, 0.1667, 0.0707], ["Si", 0.1667, 0.5, 0.1134], ["Si", 0.3333, 0.8333, 0.1134], ["Si", 0.1667, 1.0, 0.1134], ["Si", 0.3333, 0.3333, 0.1134], ["Si", 0.5, 0.6667, 0.1134], ["Si", 0.5, 0.1667, 0.1134], ["Si", 0.6667, 0.5, 0.1134], ["Si", 0.8333, 0.8333, 0.1134], ["Si", 0.6667, 1.0, 0.1134], ["Si", 0.8333, 0.3333, 0.1134], ["Si", 0.0, 0.6667, 0.1134], ["Si", 0.0, 0.1667, 0.1134], ["C", 0.1667, 0.6667, 0.1275], ["C", 0.3333, 0.0, 0.1275], ["C", 0.1667, 0.1667, 0.1275], ["C", 0.3333, 0.5, 0.1275], ["C", 0.5, 0.8333, 0.1275], ["C", 0.5, 0.3333, 0.1275], ["C", 0.6667, 0.6667, 0.1275], ["C", 0.8333, 0.0, 0.1275], ["C", 0.6667, 0.1667, 0.1275], ["C", 0.8333, 0.5, 0.1275], ["C", 0.0, 0.8333, 0.1275], ["C", 0.0, 0.3333, 0.1275], ["Si", 0.1667, 0.6667, 0.17], ["Si", 0.3333, 0.0, 0.17], ["Si", 0.1667, 0.1667, 0.17], ["Si", 0.3333, 0.5, 0.17], ["Si", 0.5, 0.8333, 0.17], ["Si", 0.5, 0.3333, 0.17], ["Si", 0.6667, 0.6667, 0.17], ["Si", 0.8333, 0.0, 0.17], ["Si", 0.6667, 0.1667, 0.17], ["Si", 0.8333, 0.5, 0.17], ["Si", 0.0, 0.8333, 0.17], ["Si", 0.0, 0.3333, 0.17], ["C", 1.0, 0.5, 0.1841], ["C", 0.1667, 0.8333, 0.1841], ["C", 0.0, 0.0, 0.1841], ["C", 0.1667, 0.3333, 0.1841], ["C", 0.3333, 0.6667, 0.1841], ["C", 0.3333, 0.1667, 0.1841], ["C", 0.5, 0.5, 0.1841], ["C", 0.6667, 0.8333, 0.1841], ["C", 0.5, 1.0, 0.1841], ["C", 0.6667, 0.3333, 0.1841], ["C", 0.8333, 0.6667, 0.1841], ["C", 0.8333, 0.1667, 0.1841], ["Si", 1.0, 0.5, 0.2267], ["Si", 0.1667, 0.8333, 0.2267], ["Si", 0.0, 0.0, 0.2267], ["Si", 0.1667, 0.3333, 0.2267], ["Si", 0.3333, 0.6667, 0.2267], ["Si", 0.3333, 0.1667, 0.2267], ["Si", 0.5, 0.5, 0.2267], ["Si", 0.6667, 0.8333, 0.2267], ["Si", 0.5, 1.0, 0.2267], ["Si", 0.6667, 0.3333, 0.2267], ["Si", 0.8333, 0.6667, 0.2267], ["Si", 0.8333, 0.1667, 0.2267], ["C", 0.1667, 0.6667, 0.2409], ["C", 0.3333, 0.0, 0.2409], ["C", 0.1667, 0.1667, 0.2409], ["C", 0.3333, 0.5, 0.2409], ["C", 0.5, 0.8333, 0.2409], ["C", 0.5, 0.3333, 0.2409], ["C", 0.6667, 0.6667, 0.2409], ["C", 0.8333, 0.0, 0.2409], ["C", 0.6667, 0.1667, 0.2409], ["C", 0.8333, 0.5, 0.2409], ["C", 0.0, 0.8333, 0.2409], ["C", 0.0, 0.3333, 0.2409], ["H", 0.1667, 0.6667, 0.265], ["H", 0.3333, 0.0, 0.265], ["H", 0.1667, 0.1667, 0.265], ["H", 0.3333, 0.5, 0.265], ["H", 0.5, 0.8333, 0.265], ["H", 0.5, 0.3333, 0.265], ["H", 0.6667, 0.6667, 0.265], ["H", 0.8333, 0.0, 0.265], ["H", 0.6667, 0.1667, 0.265], ["H", 0.8333, 0.5, 0.265], ["H", 0.0, 0.8333, 0.265], ["H", 0.0, 0.3333, 0.265], ["O", 0.453, 0.6659, 0.9101], ["O", 0.162, 0.1378, 0.7051], ["O", 0.4837, 0.4839, 0.962], ["O", 0.6943, 0.8065, 0.7853], ["O", 0.8303, 0.2115, 0.7588], ["O", 0.3582, 0.3855, 0.9104], ["O", 0.349, 0.674, 0.9629], ["Ta", 0.924, 0.2965, 0.7938], ["Hf", 0.4235, 0.794, 0.8214], ["O", 0.6554, 0.3201, 0.6535], ["Ta", 0.8299, 0.6089, 0.8866], ["O", 0.3866, 0.644, 0.7844], ["Hf", 0.2945, 0.3394, 0.6947], ["O", 0.9939, 0.9803, 0.9624], ["O", 0.7967, 0.4167, 0.7185], ["O", 0.8917, 0.722, 0.8465], ["O", 0.6369, 0.4936, 0.7805], ["O", 0.4814, 0.3272, 0.6991], ["O", 0.3823, 0.3944, 0.7449], ["O", 0.8063, 0.6646, 0.6552], ["O", 0.6288, 0.5502, 0.8994], ["Hf", 0.5957, 0.4019, 0.7387], ["O", 0.6761, 0.851, 0.7122], ["Ta", 0.0551, 0.1305, 0.8353], ["O", 0.594, 0.1153, 0.8622], ["O", 0.4454, 0.169, 0.9074], ["O", 0.3196, 0.0036, 0.7044], ["O", 0.3753, 0.8803, 0.9129], ["Hf", 0.5025, 0.163, 0.6796], ["O", 0.5034, 0.9198, 0.7795], ["Hf", 0.9007, 0.5957, 0.6898], ["O", 0.3238, 0.6135, 0.8541], ["O", 0.2457, 0.9704, 0.7705], ["O", 0.8357, 0.2048, 0.9602], ["O", 0.5992, 0.6159, 0.8392], ["O", 0.2018, 0.3387, 0.6549], ["O", 0.4899, 0.2136, 0.8164], ["Hf", 0.8941, 0.3695, 0.9309], ["O", 0.5128, 0.5272, 0.6536], ["Hf", 0.7684, 0.8173, 0.8271], ["Hf", 0.4168, 0.1362, 0.8572], ["O", 0.0691, 0.5918, 0.7114], ["O", 0.8066, 0.141, 0.652], ["O", 0.856, 0.1686, 0.8281], ["O", 0.7476, 0.4116, 0.9094], ["O", 0.9801, 0.5562, 0.8674], ["O", 0.3187, 0.9011, 0.8323], ["O", 0.3871, 0.7965, 0.728], ["O", 0.9768, 0.6604, 0.9165], ["O", 0.3274, 0.1487, 0.6542], ["O", 0.6765, 0.8444, 0.6554], ["Hf", 0.5502, 0.7896, 0.7557], ["O", 0.6155, 0.8829, 0.8405], ["O", 0.6673, 0.9649, 0.9042], ["O", 0.8798, 0.255, 0.8886], ["Hf", 0.9602, 0.3627, 0.726], ["O", 0.7255, 0.4613, 0.8455], ["Hf", 0.4562, 0.5267, 0.8744], ["Ta", 0.9174, 0.5517, 0.8256], ["O", 0.6069, 0.0797, 0.7065], ["O", 0.4824, 0.9819, 0.9623], ["O", 0.979, 0.9515, 0.8083], ["O", 0.5299, 0.2036, 0.7496], ["O", 0.8517, 0.7944, 0.9032], ["O", 0.0517, 0.4699, 0.8234], ["O", 0.4477, 0.5985, 0.7031], ["Ta", 0.1348, 0.9701, 0.6838], ["O", 0.17, 0.855, 0.9633], ["O", 0.3713, 0.3998, 0.811], ["O", 0.2013, 0.0753, 0.8425], ["O", 0.1743, 0.4271, 0.7112], ["O", 0.0323, 0.7032, 0.7991], ["Ta", 0.5543, 0.4133, 0.8181], ["O", 0.1403, 0.2974, 0.86], ["O", 0.0116, 0.9952, 0.6541], ["O", 0.4514, 0.3396, 0.8608], ["Hf", 0.2684, 0.6402, 0.698], ["O", 0.9752, 0.5182, 0.6555], ["Ta", 0.7322, 0.0311, 0.6877], ["O", 0.844, 0.6859, 0.9641], ["Hf", 0.1161, 0.4687, 0.8672], ["O", 0.321, 0.6724, 0.655], ["O", 0.1605, 0.844, 0.6539], ["Hf", 0.5449, 0.3714, 0.9288], ["O", 0.8182, 0.3973, 0.7973], ["Hf", 0.4061, 0.9948, 0.7455], ["Ta", 0.7478, 0.0855, 0.8684], ["O", 0.1615, 0.331, 0.9651], ["O", 0.1587, 0.9633, 0.9133], ["Hf", 0.273, 0.4247, 0.7764], ["O", 0.3558, 0.1658, 0.9625], ["O", 0.0808, 0.4303, 0.7651], ["O", 0.6611, 0.3454, 0.9628], ["O", 0.8846, 0.9955, 0.8584], ["Hf", 0.2902, 0.4852, 0.938], ["Ta", 0.3265, 0.0051, 0.934], ["Ta", 0.9771, 0.8279, 0.9352], ["O", 0.1179, 0.4655, 0.9133], ["Hf", 0.1499, 0.9101, 0.8084], ["O", 0.9964, 0.5038, 0.9643], ["Ta", 0.521, 0.8436, 0.9311], ["Ta", 0.6277, 0.6733, 0.6832], ["O", 0.0896, 0.2418, 0.7981], ["O", 0.5055, 0.0081, 0.6526], ["O", 0.7112, 0.6007, 0.7101], ["O", 0.6459, 0.841, 0.9623], ["O", 0.9992, 0.8077, 0.7039], ["O", 0.8975, 0.1663, 0.7061]]}, "structure_after_r2scan": {"lattice_angstrom": [[9.228, 5.328, 0.0], [-9.228, 5.328, 0.0], [0.0, 0.0, 44.426]], "sites_fractional": [["Si", 0.9953, 0.502, 0.6189], ["Si", 0.1665, 0.8336, 0.6167], ["Si", 0.0021, 0.9982, 0.6177], ["Si", 0.1717, 0.3331, 0.6188], ["Si", 0.3307, 0.6661, 0.6178], ["Si", 0.3318, 0.1632, 0.617], ["Si", 0.4999, 0.5017, 0.6167], ["Si", 0.6684, 0.8353, 0.6165], ["Si", 0.4984, 0.9991, 0.6152], ["Si", 0.6658, 0.3304, 0.6168], ["Si", 0.829, 0.6649, 0.6175], ["Si", 0.8297, 0.1634, 0.6158], ["C", 0.1647, 0.6656, 0.6036], ["C", 0.3318, 0.9989, 0.6018], ["C", 0.1664, 0.1654, 0.6033], ["C", 0.3333, 0.501, 0.6033], ["C", 0.4998, 0.8317, 0.6033], ["C", 0.4984, 0.333, 0.6037], ["C", 0.666, 0.6679, 0.6029], ["C", 0.8355, 0.9992, 0.603], ["C", 0.666, 0.1659, 0.6015], ["C", 0.8302, 0.4995, 0.6031], ["C", 0.9974, 0.8304, 0.6032], ["C", 0.0009, 0.3343, 0.6055], ["Si", 0.1661, 0.6662, 0.5607], ["Si", 0.3328, 0.9999, 0.5599], ["Si", 0.1666, 0.1663, 0.5606], ["Si", 0.3331, 0.5001, 0.5606], ["Si", 0.4999, 0.8326, 0.5604], ["Si", 0.4994, 0.3331, 0.5606], ["Si", 0.6666, 0.6669, 0.5602], ["Si", 0.8339, 0.9995, 0.5603], ["Si", 0.6666, 0.1668, 0.5598], ["Si", 0.8329, 0.5, 0.5605], ["Si", 0.9993, 0.8325, 0.5605], ["Si", 0.0006, 0.334, 0.5613], ["C", 0.1667, 0.5, 0.5461], ["C", 0.3333, 0.8333, 0.5461], ["C", 0.1667, 1.0, 0.5461], ["C", 0.3333, 0.3333, 0.5461], ["C", 0.5, 0.6667, 0.5461], ["C", 0.5, 0.1667, 0.5461], ["C", 0.6667, 0.5, 0.5461], ["C", 0.8333, 0.8333, 0.5461], ["C", 0.6667, 1.0, 0.5461], ["C", 0.8333, 0.3333, 0.5461], ["C", 0.0, 0.6667, 0.5461], ["C", 0.0, 0.1667, 0.5461], ["Si", 0.1667, 0.5, 0.5035], ["Si", 0.3333, 0.8333, 0.5035], ["Si", 0.1667, 1.0, 0.5035], ["Si", 0.3333, 0.3333, 0.5035], ["Si", 0.5, 0.6667, 0.5035], ["Si", 0.5, 0.1667, 0.5035], ["Si", 0.6667, 0.5, 0.5035], ["Si", 0.8333, 0.8333, 0.5035], ["Si", 0.6667, 1.0, 0.5035], ["Si", 0.8333, 0.3333, 0.5035], ["Si", 0.0, 0.6667, 0.5035], ["Si", 0.0, 0.1667, 0.5035], ["C", 0.1667, 0.6667, 0.4893], ["C", 0.3333, 0.0, 0.4893], ["C", 0.1667, 0.1667, 0.4893], ["C", 0.3333, 0.5, 0.4893], ["C", 0.5, 0.8333, 0.4893], ["C", 0.5, 0.3333, 0.4893], ["C", 0.6667, 0.6667, 0.4893], ["C", 0.8333, 0.0, 0.4893], ["C", 0.6667, 0.1667, 0.4893], ["C", 0.8333, 0.5, 0.4893], ["C", 0.0, 0.8333, 0.4893], ["C", 0.0, 0.3333, 0.4893], ["Si", 0.1667, 0.6667, 0.4468], ["Si", 0.3333, 0.0, 0.4468], ["Si", 0.1667, 0.1667, 0.4468], ["Si", 0.3333, 0.5, 0.4468], ["Si", 0.5, 0.8333, 0.4468], ["Si", 0.5, 0.3333, 0.4468], ["Si", 0.6667, 0.6667, 0.4468], ["Si", 0.8333, 0.0, 0.4468], ["Si", 0.6667, 0.1667, 0.4468], ["Si", 0.8333, 0.5, 0.4468], ["Si", 0.0, 0.8333, 0.4468], ["Si", 0.0, 0.3333, 0.4468], ["C", 1.0, 0.5, 0.4328], ["C", 0.1667, 0.8333, 0.4328], ["C", 0.0, 0.0, 0.4328], ["C", 0.1667, 0.3333, 0.4328], ["C", 0.3333, 0.6667, 0.4328], ["C", 0.3333, 0.1667, 0.4328], ["C", 0.5, 0.5, 0.4328], ["C", 0.6667, 0.8333, 0.4328], ["C", 0.5, 1.0, 0.4328], ["C", 0.6667, 0.3333, 0.4328], ["C", 0.8333, 0.6667, 0.4328], ["C", 0.8333, 0.1667, 0.4328], ["Si", 1.0, 0.5, 0.3902], ["Si", 0.1667, 0.8333, 0.3902], ["Si", 0.0, 0.0, 0.3902], ["Si", 0.1667, 0.3333, 0.3902], ["Si", 0.3333, 0.6667, 0.3902], ["Si", 0.3333, 0.1667, 0.3902], ["Si", 0.5, 0.5, 0.3902], ["Si", 0.6667, 0.8333, 0.3902], ["Si", 0.5, 1.0, 0.3902], ["Si", 0.6667, 0.3333, 0.3902], ["Si", 0.8333, 0.6667, 0.3902], ["Si", 0.8333, 0.1667, 0.3902], ["C", 0.1667, 0.6667, 0.376], ["C", 0.3333, 0.0, 0.376], ["C", 0.1667, 0.1667, 0.376], ["C", 0.3333, 0.5, 0.376], ["C", 0.5, 0.8333, 0.376], ["C", 0.5, 0.3333, 0.376], ["C", 0.6667, 0.6667, 0.376], ["C", 0.8333, 0.0, 0.376], ["C", 0.6667, 0.1667, 0.376], ["C", 0.8333, 0.5, 0.376], ["C", 0.0, 0.8333, 0.376], ["C", 0.0, 0.3333, 0.376], ["H", 0.1667, 0.6667, 0.3519], ["H", 0.3333, 0.0, 0.3519], ["H", 0.1667, 0.1667, 0.3519], ["H", 0.3333, 0.5, 0.3519], ["H", 0.5, 0.8333, 0.3519], ["H", 0.5, 0.3333, 0.3519], ["H", 0.6667, 0.6667, 0.3519], ["H", 0.8333, 0.0, 0.3519], ["H", 0.6667, 0.1667, 0.3519], ["H", 0.8333, 0.5, 0.3519], ["H", 0.0, 0.8333, 0.3519], ["H", 0.0, 0.3333, 0.3519], ["Si", 0.0002, 0.5001, 0.0001], ["Si", 0.1676, 0.8355, 0.0006], ["Si", 0.9997, 0.9976, 0.9989], ["Si", 0.1642, 0.3305, 0.0012], ["Si", 0.3362, 0.6681, 0.0001], ["Si", 0.3381, 0.167, 0.9997], ["Si", 0.4993, 0.497, 0.9995], ["Si", 0.6658, 0.8348, 0.9993], ["Si", 0.4999, 0.9978, 1.0], ["Si", 0.6664, 0.3347, 0.0], ["Si", 0.8357, 0.6679, 0.0002], ["Si", 0.8349, 0.1723, 0.9974], ["C", 0.1685, 0.6681, 0.0132], ["C", 0.3352, 0.0002, 0.0142], ["C", 0.168, 0.1642, 0.0131], ["C", 0.3337, 0.4998, 0.0139], ["C", 0.5007, 0.8335, 0.0145], ["C", 0.5004, 0.3336, 0.0144], ["C", 0.6663, 0.6669, 0.0128], ["C", 0.8343, 0.0028, 0.012], ["C", 0.6666, 0.1665, 0.0129], ["C", 0.8337, 0.5005, 0.0141], ["C", 0.0011, 0.8338, 0.0147], ["C", 0.9993, 0.3332, 0.0144], ["Si", 0.167, 0.6668, 0.0564], ["Si", 0.3337, 0.0001, 0.0567], ["Si", 0.1668, 0.1656, 0.0562], ["Si", 0.3336, 0.5001, 0.0565], ["Si", 0.5, 0.8333, 0.0567], ["Si", 0.4999, 0.3333, 0.0567], ["Si", 0.6663, 0.6665, 0.0561], ["Si", 0.8336, 0.0009, 0.0557], ["Si", 0.6668, 0.1664, 0.056], ["Si", 0.8333, 0.5, 0.0565], ["Si", 0.0002, 0.8335, 0.0568], ["Si", 0.9991, 0.3328, 0.0566], ["C", 0.1667, 0.5, 0.0707], ["C", 0.3333, 0.8333, 0.0707], ["C", 0.1667, 1.0, 0.0707], ["C", 0.3333, 0.3333, 0.0707], ["C", 0.5, 0.6667, 0.0707], ["C", 0.5, 0.1667, 0.0707], ["C", 0.6667, 0.5, 0.0707], ["C", 0.8333, 0.8333, 0.0707], ["C", 0.6667, 1.0, 0.0707], ["C", 0.8333, 0.3333, 0.0707], ["C", 0.0, 0.6667, 0.0707], ["C", 0.0, 0.1667, 0.0707], ["Si", 0.1667, 0.5, 0.1134], ["Si", 0.3333, 0.8333, 0.1134], ["Si", 0.1667, 1.0, 0.1134], ["Si", 0.3333, 0.3333, 0.1134], ["Si", 0.5, 0.6667, 0.1134], ["Si", 0.5, 0.1667, 0.1134], ["Si", 0.6667, 0.5, 0.1134], ["Si", 0.8333, 0.8333, 0.1134], ["Si", 0.6667, 1.0, 0.1134], ["Si", 0.8333, 0.3333, 0.1134], ["Si", 0.0, 0.6667, 0.1134], ["Si", 0.0, 0.1667, 0.1134], ["C", 0.1667, 0.6667, 0.1275], ["C", 0.3333, 0.0, 0.1275], ["C", 0.1667, 0.1667, 0.1275], ["C", 0.3333, 0.5, 0.1275], ["C", 0.5, 0.8333, 0.1275], ["C", 0.5, 0.3333, 0.1275], ["C", 0.6667, 0.6667, 0.1275], ["C", 0.8333, 0.0, 0.1275], ["C", 0.6667, 0.1667, 0.1275], ["C", 0.8333, 0.5, 0.1275], ["C", 0.0, 0.8333, 0.1275], ["C", 0.0, 0.3333, 0.1275], ["Si", 0.1667, 0.6667, 0.17], ["Si", 0.3333, 0.0, 0.17], ["Si", 0.1667, 0.1667, 0.17], ["Si", 0.3333, 0.5, 0.17], ["Si", 0.5, 0.8333, 0.17], ["Si", 0.5, 0.3333, 0.17], ["Si", 0.6667, 0.6667, 0.17], ["Si", 0.8333, 0.0, 0.17], ["Si", 0.6667, 0.1667, 0.17], ["Si", 0.8333, 0.5, 0.17], ["Si", 0.0, 0.8333, 0.17], ["Si", 0.0, 0.3333, 0.17], ["C", 1.0, 0.5, 0.1841], ["C", 0.1667, 0.8333, 0.1841], ["C", 0.0, 0.0, 0.1841], ["C", 0.1667, 0.3333, 0.1841], ["C", 0.3333, 0.6667, 0.1841], ["C", 0.3333, 0.1667, 0.1841], ["C", 0.5, 0.5, 0.1841], ["C", 0.6667, 0.8333, 0.1841], ["C", 0.5, 1.0, 0.1841], ["C", 0.6667, 0.3333, 0.1841], ["C", 0.8333, 0.6667, 0.1841], ["C", 0.8333, 0.1667, 0.1841], ["Si", 1.0, 0.5, 0.2267], ["Si", 0.1667, 0.8333, 0.2267], ["Si", 0.0, 0.0, 0.2267], ["Si", 0.1667, 0.3333, 0.2267], ["Si", 0.3333, 0.6667, 0.2267], ["Si", 0.3333, 0.1667, 0.2267], ["Si", 0.5, 0.5, 0.2267], ["Si", 0.6667, 0.8333, 0.2267], ["Si", 0.5, 1.0, 0.2267], ["Si", 0.6667, 0.3333, 0.2267], ["Si", 0.8333, 0.6667, 0.2267], ["Si", 0.8333, 0.1667, 0.2267], ["C", 0.1667, 0.6667, 0.2409], ["C", 0.3333, 0.0, 0.2409], ["C", 0.1667, 0.1667, 0.2409], ["C", 0.3333, 0.5, 0.2409], ["C", 0.5, 0.8333, 0.2409], ["C", 0.5, 0.3333, 0.2409], ["C", 0.6667, 0.6667, 0.2409], ["C", 0.8333, 0.0, 0.2409], ["C", 0.6667, 0.1667, 0.2409], ["C", 0.8333, 0.5, 0.2409], ["C", 0.0, 0.8333, 0.2409], ["C", 0.0, 0.3333, 0.2409], ["H", 0.1667, 0.6667, 0.265], ["H", 0.3333, 0.0, 0.265], ["H", 0.1667, 0.1667, 0.265], ["H", 0.3333, 0.5, 0.265], ["H", 0.5, 0.8333, 0.265], ["H", 0.5, 0.3333, 0.265], ["H", 0.6667, 0.6667, 0.265], ["H", 0.8333, 0.0, 0.265], ["H", 0.6667, 0.1667, 0.265], ["H", 0.8333, 0.5, 0.265], ["H", 0.0, 0.8333, 0.265], ["H", 0.0, 0.3333, 0.265], ["O", 0.4611, 0.6605, 0.9101], ["O", 0.1741, 0.1373, 0.7049], ["O", 0.4853, 0.4792, 0.9621], ["O", 0.696, 0.7911, 0.7854], ["O", 0.837, 0.1993, 0.757], ["O", 0.3668, 0.3799, 0.9103], ["O", 0.352, 0.6695, 0.9625], ["Ta", 0.9274, 0.2759, 0.7927], ["Hf", 0.4317, 0.7756, 0.82], ["O", 0.6593, 0.3154, 0.6534], ["Ta", 0.843, 0.6012, 0.8873], ["O", 0.3914, 0.6261, 0.7831], ["Hf", 0.3078, 0.3354, 0.6924], ["O", 0.9956, 0.978, 0.9621], ["O", 0.8075, 0.4102, 0.7181], ["O", 0.8983, 0.7065, 0.847], ["O", 0.6489, 0.48, 0.7805], ["O", 0.4919, 0.321, 0.6989], ["O", 0.3971, 0.3884, 0.7446], ["O", 0.8083, 0.6599, 0.6553], ["O", 0.6393, 0.5404, 0.8992], ["Hf", 0.6064, 0.3925, 0.738], ["O", 0.6933, 0.8441, 0.712], ["Ta", 0.0601, 0.1118, 0.8345], ["O", 0.598, 0.099, 0.8613], ["O", 0.4559, 0.165, 0.9076], ["O", 0.3268, 0.9966, 0.7045], ["O", 0.3789, 0.8758, 0.9128], ["Hf", 0.5116, 0.1554, 0.6795], ["O", 0.5108, 0.9033, 0.7787], ["Hf", 0.9102, 0.5916, 0.6898], ["O", 0.329, 0.5916, 0.8534], ["O", 0.2528, 0.9538, 0.7708], ["O", 0.8384, 0.1958, 0.9604], ["O", 0.605, 0.6013, 0.8384], ["O", 0.2019, 0.3369, 0.6548], ["O", 0.4984, 0.2004, 0.8168], ["Hf", 0.9069, 0.3582, 0.9308], ["O", 0.5121, 0.5193, 0.6542], ["Hf", 0.7748, 0.8022, 0.8267], ["Hf", 0.4234, 0.1278, 0.8576], ["O", 0.0796, 0.5855, 0.7108], ["O", 0.805, 0.1365, 0.6521], ["O", 0.8596, 0.143, 0.8265], ["O", 0.7632, 0.4071, 0.9105], ["O", 0.9893, 0.5425, 0.8676], ["O", 0.3209, 0.8732, 0.8308], ["O", 0.3986, 0.7904, 0.7272], ["O", 0.9939, 0.6647, 0.916], ["O", 0.332, 0.1509, 0.6546], ["O", 0.6797, 0.8387, 0.6552], ["Hf", 0.556, 0.7723, 0.7544], ["O", 0.6209, 0.8658, 0.8409], ["O", 0.6712, 0.9559, 0.9042], ["O", 0.8859, 0.2416, 0.8868], ["Hf", 0.9732, 0.3581, 0.7255], ["O", 0.7314, 0.446, 0.8456], ["Hf", 0.4662, 0.5178, 0.8747], ["Ta", 0.9219, 0.5311, 0.826], ["O", 0.6215, 0.0696, 0.7047], ["O", 0.4847, 0.9783, 0.9623], ["O", 0.9844, 0.9315, 0.808], ["O", 0.5402, 0.192, 0.7476], ["O", 0.856, 0.7856, 0.9032], ["O", 0.0519, 0.4448, 0.8238], ["O", 0.4611, 0.5963, 0.7039], ["Ta", 0.1429, 0.9684, 0.6835], ["O", 0.1724, 0.8533, 0.9631], ["O", 0.379, 0.3831, 0.8093], ["O", 0.21, 0.0583, 0.8414], ["O", 0.1892, 0.4227, 0.7117], ["O", 0.0341, 0.6815, 0.7992], ["Ta", 0.562, 0.4001, 0.8177], ["O", 0.1433, 0.2753, 0.8598], ["O", 0.0129, 0.9922, 0.6547], ["O", 0.457, 0.3287, 0.8605], ["Hf", 0.2792, 0.6333, 0.6976], ["O", 0.9794, 0.5161, 0.6552], ["Ta", 0.7531, 0.0268, 0.6878], ["O", 0.8488, 0.6822, 0.9636], ["Hf", 0.1204, 0.4479, 0.867], ["O", 0.3258, 0.6671, 0.6548], ["O", 0.1654, 0.8444, 0.6533], ["Hf", 0.5527, 0.3659, 0.9294], ["O", 0.8213, 0.3751, 0.798], ["Hf", 0.4132, 0.9831, 0.7453], ["Ta", 0.7515, 0.069, 0.8676], ["O", 0.162, 0.3292, 0.9647], ["O", 0.1644, 0.9648, 0.9133], ["Hf", 0.2791, 0.4081, 0.7753], ["O", 0.36, 0.163, 0.9624], ["O", 0.0862, 0.4167, 0.7652], ["O", 0.6614, 0.3406, 0.9634], ["O", 0.8907, 0.9791, 0.8582], ["Hf", 0.2998, 0.48, 0.9384], ["Ta", 0.3307, 0.0017, 0.9342], ["Ta", 0.9824, 0.8268, 0.9352], ["O", 0.1249, 0.4529, 0.9128], ["Hf", 0.1553, 0.8882, 0.8083], ["O", 0.9972, 0.4964, 0.9637], ["Ta", 0.5233, 0.8371, 0.9312], ["Ta", 0.64, 0.6687, 0.6829], ["O", 0.095, 0.2239, 0.7973], ["O", 0.4956, 0.0029, 0.6515], ["O", 0.7197, 0.5928, 0.7102], ["O", 0.6486, 0.8379, 0.9624], ["O", 0.0083, 0.8049, 0.7037], ["O", 0.9193, 0.1658, 0.7052]]}, "definitions": "The barrier for holes is the channel's valence edge less the insulator's, and that for electrons is the insulator's conduction edge less the channel's. By our own rule, the glass's valence edge passes over one filled level for every 20 anions, which in oxides usually puts it 0.2 to 0.7 eV under the highest, and with nitrogen can put it further. Its conduction edge passes over up to as many empty levels that are spread over fewer than ten atoms.", "run_times": ["r²SCAN and HSE06 on the channel's crystal (8 atoms): 8 s on 16 vCPUs (Intel Xeon).", "melt, quench and vibrations of the glass with PET-MAD, 6 runs (96 atoms): 2,324 to 2,488 s each on 4 vCPUs (AMD EPYC).", "r²SCAN relaxation of the glass in the DFT code, 6 runs (96 atoms): 133 to 468 s each on 16 vCPUs (AMD EPYC, Intel Xeon).", "levels of the glass in the DFT code, once with HSE06 and twice with dielectric-dependent PBE0, 6 runs (96 atoms): 323 to 641 s each on 16 vCPUs (AMD EPYC, Intel Xeon).", "melt and quench of the insulator on the channel with PET-MAD, 10 runs (276 atoms): 741 to 1,582 s each on 16 vCPUs (AMD EPYC, Intel Xeon).", "r²SCAN relaxation of the stack in the DFT code, 10 runs (372 atoms): 220 to 579 s each on 16 vCPUs (AMD EPYC, Intel Xeon)."]}